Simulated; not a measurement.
{"formula": "PmTb3S6", "space_group": "P2_1/m", "property": "band gap", "method": {"name": "HSE06, without phonons or spin–orbit coupling", "program": "our DFT code", "known_error": "In our tests on six semiconductors with 4f electrons in the core, HSE06's gap was narrower than the measured one, mostly an edge of absorption, by 0.35 eV on average and by up to 0.6."}, "notes": ["Real 4f levels can lie within the gap, and absorb light below it.", "The remaining notes are on the crystal's structure and ground state.", "Pm and Tb are calculated as trivalent, with their 4f electrons held in the core, so those moments and levels are left out. Their PAW files are pslibrary's, regenerated with an added f projector that was set by agreement with VASP."], "structure": {"cell": {"a": 11.089, "b": 3.99, "c": 11.371, "beta": 108.64}, "sites": [["Pm", "2e", 0.0471, 0.25, 0.1926], ["Tb", "2e", 0.1614, 0.25, 0.5853], ["Tb", "2e", 0.4372, 0.25, 0.3318], ["Tb", "2e", 0.6812, 0.25, 0.0031], ["S", "2e", 0.1149, 0.25, 0.9626], ["S", "2e", 0.3968, 0.25, 0.5609], ["S", "2e", 0.4777, 0.25, 0.1118], ["S", "2e", 0.7398, 0.25, 0.7744], ["S", "2e", 0.8063, 0.25, 0.2513], ["S", "2e", 0.918, 0.25, 0.5962]], "relaxed_in": "r²SCAN", "starting_structure": "a calculated one from the Alexandria database"}, "values": {"band_gap_eV": 1.83, "gap_type": "direct", "valence_top_at": "Γ", "conduction_bottom_at": "Γ", "least_direct_gap_eV": 1.83}, "ground_state": {"method": "r²SCAN", "program": "our DFT code", "energy_above_hull_meV_per_atom": 0, "band_gap_eV": 1.35, "magnetic_order_without_4f_moments": "none"}, "run_times": {"this_property": ["Our DFT code, HSE06 single point with band energies (20 atoms, 36 k-points, bands at 3 k-points): 30 min on 32 vCPUs (Intel Xeon)."]}}